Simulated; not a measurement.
{"formula": "GdMnO3", "space_group": "Pnma", "property": "a calculation that gave no result", "of": {"calculation": "magnetocrystalline anisotropy", "settings": {"functional": "r2SCAN", "self-consistent": true}}, "method": {"name": "magnetocrystalline anisotropy, for the crystal as relaxed in r²SCAN+U (U = 1.7 eV on Mn)", "program": "dft"}, "notes": ["The remaining notes are on the crystal's structure and ground state.", "In our tests on oxides, the gap in r²SCAN with a U missed measured ones by 0.5 eV on average, and was about as often too wide as too narrow.", "r²SCAN+U can choose the wrong magnetic order, or give one to a crystal that really has none."], "structure": {"cell": {"a": 5.855, "b": 7.462, "c": 5.339}, "sites": [["Gd", "4c", 0.079, 0.25, 0.4832], ["Mn", "4a", 0, 0, 0], ["O", "4c", 0.4665, 0.25, 0.6061], ["O", "8d", 0.176, 0.5513, 0.7061]], "relaxed_in": "r²SCAN+U (U = 1.7 eV on Mn)", "starting_structure": "a measured one from the Crystallography Open Database"}, "ground_state": {"method": "r²SCAN+U", "program": "dft", "energy_above_hull_meV_per_atom": 0, "magnetic_order": "ferrimagnetic"}, "notes_on_the_results": {"notes": ["The anisotropy is not settled, since the spins' response to spin–orbit coupling comes out unstable. An unstable response may be the method's fault, or the calculated collinear order may be no minimum."]}, "run_times": {"this_calculation": ["r²SCAN single point with force-theorem magnetic anisotropy, stopped by an error, 3 runs (20 atoms, 64 k-points, spin-polarised): 48 to 72 s each on 16 vCPUs (AMD EPYC), summing to 2.8 min."]}}